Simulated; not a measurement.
{"formula": "TaN", "space_group": "P-6m2", "property": "phonon spectrum", "method": {"name": "harmonic phonons by finite displacements in r²SCAN", "program": "The DFT code for the forces and phonopy 4.13 for the interpolation, with our own scripts for the force constants and sums", "known_error": "In our tests on crystals that r²SCAN makes metals without moments, the entropy at 298 K was typically 2% from the measured one and at worst 13% too low (13 crystals), the highest optical frequency at Γ, without any longitudinal shift, typically 4% and at worst 14% (14), and the zone's boundary wasn't tested."}, "notes": ["The force constants are from frozen waves at 12 distinct wavevectors, on a superlattice that is at least 11 Å across.", "The electrons are smeared by 0.15 eV, which weakens any anomaly that comes from the Fermi surface.", "The sums over the modes are given whether or not the crystal survives to each temperature, and leave out anharmonicity, thermal expansion and the electrons' part.", "The k-points can move a metal's low modes far: in our tests a denser mesh raised one by half in one metal, and made a large imaginary one real in another.", "An instability that the Fermi surface causes between the calculated wavevectors could be missed, as could a weak one to a uniform strain.", "The Debye temperature is that of a Debye spectrum with the same mean frequency, and can lie far from the usual one, which rests on the sound waves.", "The dispersion's lines are in the reciprocal axes of the conventional cell, and run from Γ up to the wave that doubles the primitive cell. A point with * is interpolated, which is least sure for the lowest branches, and can make a real mode imaginary.", "The values leave out spin–orbit coupling.", "The remaining notes are on the crystal's structure and ground state.", "A real form can lie above another if it is made at high pressure or temperature. DFT can also misrank two forms, as r²SCAN puts rutile above anatase, and hcp Co above bcc."], "structure": {"cell": {"a": 2.936, "c": 2.885}, "sites": [["Ta", "1a", 0, 0, 0], ["N", "1d", "1/3", "2/3", 0.5]], "relaxed_in": "r²SCAN", "starting_structure": "a measured one from the Crystallography Open Database"}, "values": {"has_imaginary_modes": false, "highest_frequency_cm-1": 641, "optical_frequencies_at_gamma_cm-1": [530, 530, 548], "frequencies_at_zone_boundary_cm-1": {"A": [151, 151, 289, 489, 489, 635], "M": [179, 179, 270, 530, 559, 600], "L": [198, 237, 245, 558, 592, 605]}, "dispersion_cm-1": {"(ζ, 0, 0)": {"ζ = 0": [0, 0, 0, 530, 530, 548], "ζ = 1/8*": [65, 66, 111, 531, 549, 550], "ζ = 1/4": [123, 124, 199, 532, 554, 582], "ζ = 3/8*": [164, 164, 253, 531, 557, 598], "ζ = 1/2": [179, 179, 270, 530, 559, 600]}, "(ζ, ζ, 0)": {"ζ = 0": [0, 0, 0, 530, 530, 548], "ζ = 1/6*": [139, 145, 215, 541, 555, 581], "ζ = 1/4": [178, 197, 252, 551, 559, 580], "ζ = 1/3*": [190, 223, 249, 556, 561, 573], "ζ = 1/2": [179, 179, 270, 530, 559, 600]}, "(0, 0, ζ)": {"ζ = 0": [0, 0, 0, 530, 530, 548], "ζ = 1/8*": [58, 58, 110, 523, 523, 581], "ζ = 1/4": [107, 107, 201, 507, 507, 629], "ζ = 3/8*": [139, 139, 264, 494, 494, 641], "ζ = 1/2": [151, 151, 289, 489, 489, 635]}}, "density_of_states": {"bin_width_cm-1": 40, "percent_of_modes": [0, 1, 2, 6, 16, 14, 11, 0, 0, 0, 0, 0, 3, 20, 24, 3, 0]}, "mean_frequency_cm-1": 382, "mean_frequency_by_element_cm-1": {"Ta": 205, "N": 559}, "debye_temperature_of_the_mean_frequency_K": 733, "widest_gap_cm-1": 200, "branch_groups": [{"branches": 3, "range_cm-1": [0, 289], "kinetic_energy_percent": {"Ta": 99}}, {"branches": 3, "range_cm-1": [489, 641], "kinetic_energy_percent": {"N": 99}}], "zero_point_energy_meV_per_atom": 71.0, "vibrational_free_energy_meV_per_atom": {"50 K": 71, "100 K": 70, "200 K": 63, "298 K": 49, "600 K": -29, "1000 K": -188}, "vibrational_entropy_J_per_K_mol_atoms": {"50 K": 0.5, "100 K": 3.3, "200 K": 10.5, "298 K": 17.1, "600 K": 31.8, "1000 K": 43.9}, "isochoric_heat_capacity_J_per_K_mol_atoms": {"50 K": 1.7, "100 K": 6.8, "200 K": 14.2, "298 K": 18.5, "600 K": 23.0, "1000 K": 24.2}, "isochoric_specific_heat_at_298_K_J_per_g_K": 0.19, "mean_on_site_force_constant_N_per_m": {"Ta": 488, "N": 260}, "rms_displacement_along_one_axis_at_298_K_Å": {"Ta": 0.037, "N": 0.054}, "rms_displacement_along_one_axis_at_0_K_Å": {"Ta": 0.022, "N": 0.047}, "rms_displacement_by_axis_at_298_K_Å": {"Ta": {"c": 0.035, "perpendicular to c": 0.038}, "N": {"c": 0.053, "perpendicular to c": 0.054}}}, "measured": ["Measured on TaN (phase not stated): heat capacity 41 J/(mol K).", "Measured on TaN (phase not stated): heat capacity 42.7 J/(mol K) (298.15 K).", "Measured on TaN (phase not stated): standard entropy 41.8 J/(mol K), or 20.9 J/(K·mol of atoms) (single crystal, 298 K).", "Measured on TaN (phase not stated): standard entropy 21.4 J/(K·mol of atoms) (298 K).", "Measured on TaN (phase not stated): standard entropy 42.7 J/(mol K) (298 K)."], "ground_state": {"method": "r²SCAN", "program": "dft", "energy_above_hull_meV_per_atom": 22, "magnetic_order": "none"}, "notes_on_the_results": {"notes": ["The zone's boundary is listed only where a wave doubles the cell. The softest mode there has 100% of its kinetic energy on Ta, and moves the atoms mostly perpendicular to c. Ta moves furthest.", "The remaining notes are on the crystal's structure and ground state.", "The crystal lies 22 meV per atom above another structure of this formula, a measured one (COD 2106407) in space group P-62m."]}, "run_times": {"this_property": ["r²SCAN single point (2 atoms, 24×24×24 k-mesh): 6 s on 4 vCPUs (AMD EPYC).", "r²SCAN single point, 27 runs: from 14 s (2 atoms, 24×24×24 k-mesh) to 61 s (8 atoms, 3,456 k-points) on 16 vCPUs (AMD EPYC), summing to 14 min.", "phonopy, phonon spectrum and thermal properties from given force constants (2 atoms): 2 s on 4 vCPUs (Intel Xeon).", "phonopy, phonon density of states from given force constants (2 atoms): 1 s on 4 vCPUs (Intel Xeon).", "phonopy, phonon dispersion from given force constants (2 atoms): 1 s on 4 vCPUs (Intel Xeon).", "Together these used 3.7 vCPU-hours."]}}